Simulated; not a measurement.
{"formula": "FePdPt2O6", "space_group": "Cmmm", "property": "refractive index and optical absorption", "method": {"name": "r²SCAN+U by independent particles, moved to HSE06's gap, without excitons, local fields, phonons or spin–orbit coupling", "program": "dft", "known_error": "We have no test on magnets, and in our tests on 54 other crystals with direct gaps over 1.2 eV, it missed the refractive index measured below the gap by 3% on average."}, "notes": ["The onsets share the error of HSE06's gap. In our tests on 44 magnetic insulators of 3d metals, HSE06 missed the measured gap, mostly an edge of absorption, by 0.7 eV on average, and was usually too wide.", "The remaining notes are on the crystal's structure and ground state.", "In our tests on oxides, the gap in r²SCAN with a U missed measured ones by 0.5 eV on average, and was about as often too wide as too narrow.", "r²SCAN+U can choose the wrong magnetic order, or give one to a crystal that really has none."], "caution": "Some of these results are doubtful; see the notes after them.", "structure": {"cell": {"a": 7.1, "b": 10.017, "c": 3.155}, "sites": [["Fe", "2a", 0, 0, 0], ["Pd", "2b", 0.5, 0, 0], ["Pt", "4f", 0.25, 0.25, 0.5], ["O", "4j", 0, 0.151, 0.5], ["O", "8p", 0.2113, 0.372, 0]], "relaxed_in": "r²SCAN+U (U = 2.5 eV on Fe)", "starting_structure": "a calculated one from the Open Quantum Materials Database"}, "values": {"refractive_index_at_long_wavelengths": 2.82, "electronic_permittivity": 7.93, "refractive_index_at_589_nm": 3.16, "refractive_index_at_589_nm_by_polarisation": {"along a": 3.01, "along b": 3.09, "along c": 3.35}, "birefringence_at_long_wavelengths": 0.115, "birefringence_at_589_nm": 0.341, "abbe_number": null, "onset_of_direct_absorption_at_1_per_μm_eV": 2.25, "onset_above_band_gap_eV": 0.52, "onset_of_direct_absorption_at_10_per_μm_eV": 2.56, "direct_absorption_at_589_nm_per_μm": 0.19, "efficiency_of_an_ideal_solar_cell_0.5_μm_thick_by_direct_absorption_percent": 13.5}, "ground_state": {"method": "r²SCAN+U", "program": "dft", "energy_above_hull_meV_per_atom": 8, "magnetic_order": "antiferromagnetic"}, "notes_on_the_results": {"notes": ["Every transition is moved up by 0.98 eV, which makes the least direct gap 1.92 eV, as in HSE06. The band gap in HSE06 is 1.73 eV, and without phonons nothing is absorbed between the two.", "The transition across r²SCAN+U's least direct gap is forbidden or nearly so: its Kane energy 2|p|²/m is under 0.01 eV. No transition at that point up to 3.0 eV higher has a mean Kane energy of 1 eV.", "Direct absorption that is under 1 per μm, but can still matter in a thick piece, begins at the least direct gap of 1.92 eV.", "Some polarisation reaches 1 per μm at 2.16 eV, and at 2.50 eV all of them do, a spread of 0.35 eV. By axis, it is first reached at 2.50 eV along a, 2.48 eV along b and 2.16 eV along c.", "Up to 9 eV, the mean ε₂, smoothed, has peaks of 2.7 at 2.7 eV and 9.9 at 5.0 eV.", "Light of 589 nm lies above the direct gap, so the index there is the real part of a complex one, which we haven't tested and which can change fast with the wavelength. The mean index rises by 0.5341 from 656 to 486 nm, for an Abbe number of 4.0, which doesn't count, since the crystal absorbs at or near those wavelengths.", "Sunlight (AM1.5G) offers 21.7 mA/cm² above the band gap of 1.73 eV, of which a film 500 nm thick on a mirror, with no reflection at its front, absorbs 10.4 by direct transitions. With only the radiative loss of a perfect absorber with that gap, a film's efficiency would be 13.5%. That is as uncertain as the absorption near the edge.", "The shift exceeds the gap that it corrects, so the strength of the absorption near the edge is uncertain. Where that absorption is strong, the index is uncertain too, even at long wavelengths. In a magnet one shift for all transitions is crude, and those within an ion's own shell, which colour many such crystals, are missing. If p, d or f levels of Pt form a band edge, spin–orbit coupling mixes them, which can brighten a weak or forbidden transition, though not one that parity forbids, and can shrink the spread between polarisations."]}, "run_times": {"this_property": ["HSE06 single point with band energies (20 atoms, 36 k-points, bands at 4 k-points, spin-polarised): 67 s on 16 vCPUs (AMD EPYC).", "r²SCAN+U single point with independent-particle optics, 2 runs (20 atoms, 180 k-points, spin-polarised): 26 s (1 k-point for the optics, 65 empty bands) and 11 min (93 empty bands) on 16 vCPUs (AMD EPYC).", "Together these used 3.3 vCPU-hours."]}}